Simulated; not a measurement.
{"formula": "Li2Ga", "space_group": "Cmcm", "property": "Bader charges", "method": {"name": "r²SCAN, with Bader's analysis of the density", "program": "our DFT code", "known_error": "In our tests on over 100 crystals, our DFT code's and VASP's mean charges of an element differed by 0.01 e in the median, and by about 0.3 e at most, in perchlorates, where our DFT code's match a calculation with all the electrons."}, "notes": ["A Bader charge is not an oxidation state: in a salt it's usually smaller, and in an alloy it also counts how the atoms share the space.", "Our own script averages the atoms' charges, and gives any maximum of the density on a bond between two like atoms of a non-metal or metalloid to those atoms.", "Electrons between the atoms, as in an electride, count as an atom's unless the density has a maximum there."], "structure": {"cell": {"a": 4.505, "b": 9.421, "c": 4.315}, "sites": [["Li", "4c", 0, 0.0872, 0.25], ["Li", "4c", 0, 0.7396, 0.25], ["Ga", "4c", 0, 0.4242, 0.25]], "relaxed_in": "r²SCAN", "starting_structure": "a measured one from the Crystallography Open Database"}, "values": {"mean_charges_e": {"Li": 0.84, "Ga": -1.68}, "mean_basin_volumes_Å3": {"Li": 3.8, "Ga": 38.1}}, "ground_state": {"method": "r²SCAN", "program": "our DFT code", "energy_above_hull_meV_per_atom": 0, "magnetic_order": "none"}, "run_times": {"this_property": ["Our DFT code, r²SCAN single point with Bader charges (6 atoms, 972 k-points): 9 s on 4 vCPUs (AMD EPYC)."]}}